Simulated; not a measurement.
{"formula": "Ba2NiAs2", "space_group": "C2/m", "property": "band gap", "method": {"name": "HSE06, without phonons or spin–orbit coupling", "program": "dft", "known_error": "In our tests HSE06 closed several narrow gaps, of up to 0.3 eV, and an optical one of 0.75 eV. A zero can also be false where the real crystal has a lower symmetry."}, "structure": {"cell": {"a": 11.971, "b": 4.167, "c": 11.41, "beta": 107.35}, "sites": [["Ba", "4i", 0.087, 0, 0.4022], ["Ba", "4i", 0.3075, 0, 0.8662], ["Ni", "4i", 0.4282, 0, 0.1795], ["As", "4i", 0.0401, 0, 0.9018], ["As", "4i", 0.3523, 0, 0.3441]], "relaxed_in": "r²SCAN+rVV10", "starting_structure": "a calculated one from the Alexandria database"}, "values": {"band_gap_eV": 0.0}, "ground_state": {"method": "r²SCAN+rVV10", "program": "dft", "energy_above_hull_meV_per_atom": 85, "band_gap_eV": 0.0, "magnetic_order": "none"}, "run_times": {"this_property": ["HSE06 single point with band energies (10 atoms, 100 k-points, bands at 10 k-points): 53 s on 16 vCPUs (AMD EPYC)."]}}